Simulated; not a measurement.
{"formula": "BaBi2O4", "space_group": "R-3m", "property": "band gap under pressure", "method": {"name": "r²SCAN+rVV10, from cells of slightly less and more volume with the shape and atoms relaxed, at 0 K", "program": "dft", "known_error": "In our tests of r²SCAN on nine mostly stiff crystals without moments, the gap's dE/d ln V was on average 1.0 eV from the measured one and its dE/dP 7 meV per GPa, though a soft crystal's error per GPa can be many times that."}, "notes": ["Its molecules, chains or layers are only weakly bound to one another, so the modulus, and any slope per GPa, is rough.", "The slopes leave out spin–orbit coupling, which can change them.", "The remaining notes are on the crystal's structure and ground state.", "Without spin–orbit coupling, a wide gap in r²SCAN+rVV10 of an oxide of Bi is typically within about 10% of the measured edge of absorption."], "caution": "Some of these results are doubtful; see the notes after them.", "structure": {"cell": {"a": 4.024, "c": 30.299}, "sites": [["Ba", "3a", 0, 0, 0], ["Bi", "6c", 0, 0, 0.2242], ["O", "6c", 0, 0, 0.1093], ["O", "6c", 0, 0, 0.2907]], "relaxed_in": "r²SCAN+rVV10", "starting_structure": "a calculated one from the Alexandria database"}, "values": {"gap_slope_with_pressure_meV_per_GPa": -51.4, "gap_slope_with_log_volume_eV": 2.6, "least_direct_gap_slope_with_log_volume_eV": 3.3, "hydrostatic_bulk_modulus_GPa": 50.5}, "ground_state": {"method": "r²SCAN+rVV10", "program": "dft", "energy_above_hull_meV_per_atom": 96, "band_gap_eV": 2.53, "band_gap_with_spin_orbit_eV": 2.45, "magnetic_order": "none"}, "notes_on_the_results": {"notes": ["With 2% less and more volume (steps of 0.02 in ln V), and the shape and atoms relaxed, the pressure changes by +1.14 and −0.87 GPa, which is a bulk modulus of 50.5 GPa. Each 1% of volume changes a by 0.15% and c by 0.70%.", "The r²SCAN+rVV10 gap changes by −52 meV when squeezed and by +52 meV when stretched, so dE/d ln V is 2.60 eV and dE/dP is −51.4 meV per GPa.", "The least direct gap changes by −69 meV when squeezed and by +62 meV when stretched, so its dE/d ln V is 3.30 eV and its dE/dP is −65.3 meV per GPa.", "In this method a strain lowers the structure's energy, so it is mechanically unstable, and these results are for it with its symmetry kept.", "The remaining notes are on the crystal's structure and ground state.", "The crystal lies 96 meV per atom above another structure of this formula, one built by analogy with a form of SrBi₂O₄, in space group C2/m."]}, "run_times": {"this_property": ["r²SCAN+rVV10 relaxation in a fixed cell, 7 runs (7 atoms, 338 k-points): from 5 s (2 steps) to 12 s (4 steps) on 16 vCPUs (AMD EPYC), summing to 68 s.", "r²SCAN+rVV10 single point with band energies, 3 runs (7 atoms, 100 k-points, bands at 44 k-points): 8 to 9 s each on 4 vCPUs (AMD EPYC), summing to 26 s.", "Together these used 20 vCPU-minutes."]}}